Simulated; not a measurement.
{"subject": "Diffusion of one Ni adatom at a close-packed step of Ir(100)", "series": ["Adatoms at a close-packed step of Ir(100), in which the adatom changes", "Ni adatoms at a close-packed step of metals' fcc (100) faces, in which the substrate's metal changes"], "substrate": "The cell has Ir₈₀ and one adatom, in 10.84 × 12.42 Å at 84°, and is 23.5 Å high. It was cut from the fcc crystal (a = 3.834 Å in r²SCAN+rVV10), with close-packed rows along x, and its lowest 40 atoms are held. The slab is the vicinal (9 1 1) face, whose straight steps have no kinks and lie only four or five rows apart. The clean slab was relaxed in each semilocal method, also from one random shake, which found nothing lower by over 0.02 eV. No other reconstruction was tried, whatever the real face does.", "method": {"r²SCAN+rVV10": "Plane-wave PAW in the DFT code, with a cutoff of 570 eV (the middle of a smooth one), 3 × 3 k-points centred on Γ, Gaussian smearing of 0.15 eV extrapolated to zero, and a dipole correction. Spin is collinear, with a free moment. Each site and saddle is converged to 0.03 eV/Å on DFT's own forces, and each saddle's DFT curvature along its path is negative or nearly zero, unless a doubt says otherwise. Forces had an SCF tolerance of 1e-6 eV an atom, which is looser than the default. Each energy had the default, and the program's search for lower electronic states.", "PBEsol": "Converged in the same way at its own lattice constant (-0.1%), with a cutoff of 420 eV. Its points began at r²SCAN+rVV10's, and it had no search of its own for other sites or paths.", "RPBE": "Converged in the same way at its own lattice constant (+1.4%), with a cutoff of 420 eV. Its points began at r²SCAN+rVV10's, and it had no search of its own for other sites or paths.", "search": "The learned potential PET-OMat-S v1.0.0, corrected to this case's 33 r²SCAN+rVV10 points, proposed the structures. From 23 unlike places it found 5 sites and traced 5 paths between sites, and 3 exchanges with one surface atom, of which DFT followed the lowest if it came within about 0.6 eV of the hops. Every energy here is DFT's, but which sites a saddle joins, and the stability of each point in other directions, rest on that corrected potential.", "left_out": "The energies have no zero-point or thermal part, and no spin–orbit coupling. The cell is neutral, and the surface has no defects but those named."}, "known_errors": ["Against 5 measured barriers along steps, r²SCAN+rVV10's median error is 35% (0.27 eV), and against 10 measured Ehrlich–Schwoebel barriers it is 0.15 eV (120% of their mean size), with 0.68 eV the worst. PBEsol's are 39% and 136%, and RPBE's 30% and 98%. Always guessing the median measured value would err by 18% and 0.05 eV (44%), so both miss our marks. It was noticed afterwards that one measured descent probably counts from a trap at the step's brink. Counted so, r²SCAN+rVV10's median error falls to 0.10 eV (85%), which still misses. Real steps have kinks, at which descent can be easier. On flat faces, mostly of metals, r²SCAN+rVV10's barriers have a median error of 26% against 87 measurements, which misses our mark of 20%.", "Against 26 measured adsorption energies of metal atoms, nearly all on metals, r²SCAN+rVV10's median error is 26% (0.53 eV; always guessing the measured median gives 15%), and it binds too strongly in 21. That misses our mark of 10%.", "A harder search from other starts, begun on another potential, was made for 7 random cases of this sort (1 slower one had not ended, and may do worse). It changed none of 27 barriers by over 0.03 eV, and 1 more had a value in only one of the searches. Rearranged structures are only met by chance, and it met one over 0.1 eV below the usual search's lowest in none of those cases.", "In 4 random cases at steps, one more layer with a finer k-mesh and more vacuum changed barriers by a mean of 0.02 eV (4% of their mean size) and at most 0.05 eV, and adsorption energies by a mean of 0.01 eV (1% or less of their mean size) and at most 0.01 eV. It changed one case's Ehrlich–Schwoebel barriers by more, from +0.09 to -0.06 eV by a hop, and from -0.07 to -0.16 by exchange. Wider terraces weren't tried. "], "meanings": "An adsorption energy is from the clean slab and the free atom, and is negative where the atom binds. The terrace's hop runs along the step, between the first and second rows behind the edge's own. A barrier for descending counts from the lowest site at the brink, or from the terrace's if the brink has none. An Ehrlich–Schwoebel barrier is the descent's saddle less that of the terrace's hop. In an exchange the adatom takes the place of an atom of the edge, and pushes it out to the step's foot. Exchange on the terrace and along the foot isn't covered, though on some (100) faces it is the terrace's easier move.", "energies_eV": {"barrier for hopping on the terrace": {"r²SCAN+rVV10": 0.904, "PBEsol": 0.908, "RPBE": 0.776}, "barrier for hopping along the step's foot": {"r²SCAN+rVV10": 0.798, "PBEsol": 0.835, "RPBE": 0.706}, "barrier for descending by a hop": {"r²SCAN+rVV10": 1.173, "PBEsol": 1.185, "RPBE": 0.975}, "Ehrlich–Schwoebel barrier, by a hop": {"r²SCAN+rVV10": 0.312, "PBEsol": 0.243, "RPBE": 0.181}, "barrier for descending by exchange": {"r²SCAN+rVV10": 1.661, "PBEsol": 1.747, "RPBE": 1.558}, "Ehrlich–Schwoebel barrier, by exchange": {"r²SCAN+rVV10": 0.799, "PBEsol": 0.806, "RPBE": 0.764}, "energy at the step's foot, from the terrace": {"r²SCAN+rVV10": -0.323, "PBEsol": -0.366, "RPBE": -0.243}, "adsorption energy at the step's foot": {"r²SCAN+rVV10": -5.246, "PBEsol": -5.78, "RPBE": -4.461}}, "agreement_between_methods": ["The barrier for hopping along the step's foot spans 0.129 eV among these 3 methods, or 17% of their mean size.", "The adsorption energy at the step's foot spans 1.319 eV among these 3 methods, or 26% of their mean size.", "Of descent by a hop and descent by exchange, descent by a hop is lower in r²SCAN+rVV10, PBEsol and RPBE.", "They agree on the sign of each energy that more than one of them gives."], "rates_per_second": {"about": "At 25, 100, 250 and 400 °C, for crossing one copy of that saddle from the site that its barrier counts from, by transition-state theory with no tunnelling or recrossing. Every method takes r²SCAN+rVV10's prefactors, which treat the adatom alone, on a held slab, as a quantum harmonic oscillator. The prefactors haven't been checked against measurements, and an error of 0.1 eV in a barrier changes a rate 49-fold at 25 °C and 5.6-fold at 400 °C.", "hopping on the terrace": {"prefactor": "3.8e12, 3.8e12, 3.8e12, 3.8e12 (from vibrations of 4.4, 4.5 and 6.2 THz at the site, and 4.7 and 6.8 THz across the saddle)", "r²SCAN+rVV10": "2.0e-3, 2.4e0, 7.4e3, 6.5e5", "PBEsol": "1.7e-3, 2.1e0, 6.8e3, 6.1e5", "RPBE": "2.9e-1, 1.3e2, 1.3e5, 5.9e6", "fastest_over_slowest": "1.7e2, 61, 19, 9.7"}, "hopping along the step's foot": {"prefactor": "8.4e12, 8.3e12, 8.2e12, 8.2e12 (from vibrations of 4.6, 4.9 and 6.5 THz at the site, and 2.6 and 6.8 THz across the saddle)", "r²SCAN+rVV10": "2.7e-1, 1.4e2, 1.7e5, 8.7e6", "PBEsol": "6.5e-2, 4.4e1, 7.4e4, 4.6e6", "RPBE": "9.8e0, 2.4e3, 1.3e6, 4.2e7", "fastest_over_slowest": "1.5e2, 55, 17, 9.2"}, "descending by a hop": {"prefactor": "4.4e12, 4.4e12, 4.4e12, 4.4e12 (from vibrations of 4.3, 4.5 and 6.3 THz at the site, and 4.5 and 6.3 THz across the saddle)", "r²SCAN+rVV10": "6.6e-8, 6.3e-4, 2.2e1, 7.2e3", "PBEsol": "4.1e-8, 4.4e-4, 1.7e1, 5.9e3", "RPBE": "1.5e-4, 3.0e-1, 1.8e3, 2.2e5", "fastest_over_slowest": "3.5e3, 6.9e2, 1.1e2, 37"}, "descending by exchange": {"prefactor": "3.8e12, 3.8e12, 3.8e12, 3.8e12 (assumed to be that for hopping on the terrace, so these rates may be tenfold off or more)", "r²SCAN+rVV10": "3.2e-16, 1.4e-10, 3.8e-4, 1.4e0", "PBEsol": "1.1e-17, 9.7e-12, 5.6e-5, 3.2e-1", "RPBE": "1.8e-14, 3.5e-9, 3.7e-3, 8.2e0", "fastest_over_slowest": "1.6e3, 3.6e2, 66, 26"}}, "sites_and_saddles_in_r²SCAN+rVV10": {"terrace site": {"nearest_neighbours_A": "4 Ir at 2.48", "distance_beyond_the_edge's_row_A": -4.01, "height_over_the_edge's_row_A": 1.66, "most_displaced_atom_of_the_slab": "Ir, by 0.04 Å", "adatom's_Bader_charge_e": 0.33, "adatom's_Hirshfeld_moment_muB": 1.12, "cell's_moment_muB": 1.65, "change_in_the_work_function_eV": -0.27, "atoms_around_the_adatom_A": "Ni 0.00 0.00 0.00; Ir 1.37 1.57 -1.35; Ir -1.37 1.57 -1.35; Ir 1.36 -1.13 -1.74; Ir -1.36 -1.13 -1.74; Ir 0.00 0.47 -3.37"}, "saddle on the terrace": {"energy_over_the_terrace_site_eV": 0.904, "nearest_neighbours_A": "2 Ir at 2.32", "distance_beyond_the_edge's_row_A": -4.02, "height_over_the_edge's_row_A": 1.91, "most_displaced_atom_of_the_slab": "Ir, by 0.11 Å", "adatom's_Bader_charge_e": 0.31, "adatom's_Hirshfeld_moment_muB": 1.04, "cell's_moment_muB": 1.94, "change_in_the_work_function_eV": -0.39, "adatom's_rough_share_of_the_motion_along_the_path": 0.98, "atoms_around_the_adatom_A": "Ni 0.00 0.00 0.00; Ir 0.00 1.70 -1.58; Ir 0.00 -1.16 -2.01; Ir 2.72 -1.08 -2.00; Ir -2.72 -1.08 -2.00; Ir 2.72 1.61 -1.61; Ir -2.72 1.61 -1.61; Ir 1.35 0.52 -3.60; Ir -1.35 0.52 -3.60"}, "site at the brink": {"energy_over_the_terrace_site_eV": 0.043, "nearest_neighbours_A": "2 Ir at 2.47, 2 Ir at 2.50", "distance_beyond_the_edge's_row_A": -1.32, "height_over_the_edge's_row_A": 1.63, "most_displaced_atom_of_the_slab": "Ir, by 0.04 Å", "adatom's_Bader_charge_e": 0.3, "adatom's_Hirshfeld_moment_muB": 1.04, "cell's_moment_muB": 1.24, "change_in_the_work_function_eV": -0.28, "atoms_around_the_adatom_A": "Ni 0.00 0.00 0.00; Ir -1.37 -1.11 -1.73; Ir 1.37 -1.11 -1.73; Ir -1.37 1.56 -1.39; Ir 1.37 1.56 -1.39; Ir 0.00 0.49 -3.38"}, "saddle of the descent by a hop": {"energy_over_the_terrace_site_eV": 1.216, "nearest_neighbours_A": "2 Ir at 2.34", "distance_beyond_the_edge's_row_A": 0.92, "height_over_the_edge's_row_A": 1.7, "most_displaced_atom_of_the_slab": "Ir, by 0.06 Å", "adatom's_Bader_charge_e": 0.29, "adatom's_Hirshfeld_moment_muB": 1.09, "cell's_moment_muB": 1.23, "change_in_the_work_function_eV": -0.47, "adatom's_rough_share_of_the_motion_along_the_path": 0.99, "atoms_around_the_adatom_A": "Ni 0.00 0.00 0.00; Ir -1.40 -0.63 -1.77; Ir 1.40 -0.63 -1.77; Ir 0.00 1.02 -3.26; Ir 0.00 -1.72 -3.78; Ir 1.36 -3.30 -2.17; Ir -1.36 -3.31 -2.17"}, "saddle of the descent by exchange": {"energy_over_the_terrace_site_eV": 1.703, "nearest_neighbours_A": "1 Ir at 2.31, 1 Ir at 2.40, 1 Ir at 2.41, 1 Ir at 2.56", "distance_beyond_the_edge's_row_A": -0.49, "height_over_the_edge's_row_A": 0.54, "most_displaced_atom_of_the_slab": "Ir, by 1.69 Å, with its neighbours 1 Ni at 2.31, 1 Ir at 2.42, 1 Ir at 2.62, 1 Ir at 2.68 Å", "adatom's_Bader_charge_e": 0.32, "adatom's_Hirshfeld_moment_muB": 0.83, "cell's_moment_muB": 1.47, "change_in_the_work_function_eV": -0.18, "adatom's_rough_share_of_the_motion_along_the_path": 0.54, "atoms_around_the_adatom_A": "Ni 0.00 0.00 0.00; Ir -0.99 2.08 0.14; Ir -0.56 -2.19 -0.81; Ir 2.31 0.56 -0.43; Ir 0.80 -0.49 -2.38; Ir 0.81 2.23 -1.85; Ir -1.88 -0.49 -2.40; Ir 2.17 -2.10 -0.81; Ir -3.13 0.68 -0.42; Ir -1.92 2.26 -2.08; Ir -3.23 -2.08 -0.81"}, "site at the step's foot": {"energy_over_the_terrace_site_eV": -0.323, "nearest_neighbours_A": "2 Ir at 2.46, 2 Ir at 2.55, 1 Ir at 2.69", "distance_beyond_the_edge's_row_A": 2.71, "height_over_the_edge's_row_A": -0.13, "most_displaced_atom_of_the_slab": "Ir, by 0.04 Å", "adatom's_Bader_charge_e": 0.36, "adatom's_Hirshfeld_moment_muB": 1.02, "cell's_moment_muB": 1.52, "change_in_the_work_function_eV": -0.13, "atoms_around_the_adatom_A": "Ni 0.00 0.00 0.00; Ir 1.38 -1.05 -1.74; Ir -1.38 -1.05 -1.74; Ir 1.36 1.61 -1.43; Ir -1.36 1.61 -1.43; Ir 0.00 -2.67 -0.27; Ir 0.00 0.57 -3.47; Ir 2.72 -2.71 -0.28; Ir -2.73 -2.71 -0.28"}, "saddle along the step's foot": {"energy_over_the_terrace_site_eV": 0.475, "nearest_neighbours_A": "1 Ir at 2.35, 1 Ir at 2.59, 2 Ir at 2.72", "distance_beyond_the_edge's_row_A": 2.33, "height_over_the_edge's_row_A": 0.32, "most_displaced_atom_of_the_slab": "Ir, by 0.15 Å", "adatom's_Bader_charge_e": 0.4, "adatom's_Hirshfeld_moment_muB": 1.09, "cell's_moment_muB": 1.34, "change_in_the_work_function_eV": -0.19, "adatom's_rough_share_of_the_motion_along_the_path": 0.99, "atoms_around_the_adatom_A": "Ni 0.00 0.00 0.00; Ir 0.14 -0.63 -2.26; Ir -1.21 -2.20 -0.65; Ir 0.14 2.03 -1.80; Ir 1.48 -2.19 -0.64; Ir -2.59 -0.58 -2.12; Ir 2.87 -0.58 -2.13; Ir -2.57 2.05 -1.83; Ir 2.85 2.05 -1.83; Ir -1.22 1.02 -3.86"}}, "clean_surface": {"work_function_eV": {"r²SCAN+rVV10": 5.59, "PBEsol": 5.56, "RPBE": 5.28}}, "free_atom": {"moment_muB": {"r²SCAN+rVV10": 2.0, "PBEsol": 2.0, "RPBE": 2.0}}, "notes_on_the_results": {"doubts": ["The methods give the adatom unlike spins at its lowest site, with 1.0 μB in r²SCAN+rVV10, 0.0 μB in PBEsol and 0.4 μB in RPBE."]}, "run_times": ["r²SCAN+rVV10 relaxation of a bulk metal in the DFT code (1 atoms): 12 s on 8 vCPUs (AMD EPYC).", "r²SCAN+rVV10 relaxation of a clean slab (80 atoms): 917 s on 16 vCPUs (AMD EPYC).", "search for sites and paths on the learned potential PET-OMat-S v1.0.0 (81 atoms): 187 s on 8 vCPUs (AMD EPYC).", "r²SCAN+rVV10 single points that steer the search in the DFT code, 7 runs (81 atoms): 22 to 44 s each on one H100.", "search for sites and paths on the learned potential PET-OMat-S v1.0.0, corrected to the DFT points so far, 2 runs (81 atoms): 224 to 257 s each on 8 vCPUs (AMD EPYC, Intel Xeon).", "r²SCAN+rVV10 points that settle a minimum, and its search for lower states, in the DFT code, 3 runs (81 atoms): 48 to 78 s each on one H100.", "r²SCAN+rVV10 points that settle a saddle, and its search for lower states, in the DFT code, 4 runs (81 atoms): 66 to 102 s each on one H100.", "r²SCAN+rVV10 single point of a clean slab, with the search for lower states, in the DFT code (80 atoms): 865 s on 16 vCPUs (AMD EPYC).", "r²SCAN+rVV10 states of a free atom in the DFT code (1 atoms): 123 s on 8 vCPUs (AMD EPYC).", "r²SCAN+rVV10 single points for the adatom's vibrations in the DFT code, 6 runs (81 atoms): 58 to 108 s each on one H100.", "PBEsol relaxation of a bulk metal in the DFT code (1 atoms): 8 s on 8 vCPUs (AMD EPYC).", "PBEsol relaxation of a clean slab, 2 runs (80 atoms): 46 to 311 s each on 16 vCPUs (AMD EPYC).", "PBEsol single point of a clean slab, with the search for lower states, in the DFT code (80 atoms): 323 s on 16 vCPUs (AMD EPYC).", "PBEsol states of a free atom in the DFT code (1 atoms): 58 s on 8 vCPUs (AMD EPYC).", "PBEsol points that settle a minimum, and its search for lower states, in the DFT code, 3 runs (81 atoms): 39 to 44 s each on one H100.", "PBEsol points that settle a saddle, and its search for lower states, in the DFT code, 4 runs (81 atoms): 31 to 55 s each on one H100.", "RPBE relaxation of a bulk metal in the DFT code (1 atoms): 9 s on 8 vCPUs (AMD EPYC).", "RPBE relaxation of a clean slab, 2 runs (80 atoms): 50 to 303 s each on 16 vCPUs (AMD EPYC).", "RPBE single point of a clean slab, with the search for lower states, in the DFT code (80 atoms): 371 s on 16 vCPUs (AMD EPYC).", "RPBE states of a free atom in the DFT code (1 atoms): 18 s on 8 vCPUs (AMD EPYC).", "RPBE points that settle a minimum, and its search for lower states, in the DFT code, 3 runs (81 atoms): 34 to 35 s each on one H100.", "RPBE points that settle a saddle, and its search for lower states, in the DFT code, 4 runs (81 atoms): 37 to 74 s each on one H100."]}